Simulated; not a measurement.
{"formula": "Na3WO4Cl", "space_group": "P4/nmm", "property": "the gap and the moments in a hybrid functional", "method": {"name": "a hybrid functional, starting from the crystal as relaxed in r²SCAN", "program": "dft", "settings": {"hybrid": "r2SCAN0"}, "run_in": "r²SCAN0", "as_run": ["The DFT code calculated the crystal as relaxed in r²SCAN, with no atom moved, in r²SCAN0, which has 25% exact exchange at every range, with the rest of exchange and correlation from r²SCAN."], "in_general": "Bands and any moments are made self-consistent in the hybrid from the ground state's magnetic order, with atoms held and without spin–orbit coupling. The less a crystal screens, the more exact exchange it needs. In our tests against 125 nonmagnetic solids' measured gaps, HSE06 was mostly nearer where PBE0 gave under 5 eV, which averaged 0.5 too wide. PBE0 was nearer above. Beyond 6.5 eV both fell short. The DFT code gives the levels and the moments, and our own scripts find the band edges among them."}, "notes": ["The DFT code calculated the crystal as relaxed in r²SCAN, with no atom moved, in r²SCAN0, which has 25% exact exchange at every range, with the rest of exchange and correlation from r²SCAN."], "structure": {"origin_choice": 2, "cell": {"a": 7.466, "c": 5.31}, "sites": [["Na", "2c", 0.25, 0.25, 0.3536], ["Na", "4d", 0, 0, 0], ["W", "2b", 0.75, 0.25, 0.5], ["O", "8i", 0.25, 0.5593, 0.298], ["Cl", "2c", 0.25, 0.25, 0.8386]], "relaxed_in": "r²SCAN", "starting_structure": "a measured one from the Crystallography Open Database"}, "values": {"band_gap_by_r²SCAN0_in_eV": 7.36}, "notes_on_the_results": {"notes": ["Band gap (r²SCAN0): 7.36 eV, indirect, from R to Γ. The least direct gap is 7.39 eV, at Γ. r²SCAN's own gap is 5.29 eV, from Z to Γ, and its least direct gap is 5.32 eV."]}, "run_times": {"this_calculation": ["r²SCAN0 single point with band energies (18 atoms, 16 k-points, bands at 1 k-point): 13 s on 16 vCPUs (AMD EPYC)."]}}